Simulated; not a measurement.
{"formula": "Rb(HF)(H2PO4)", "space_group": "Pna2_1", "property": "band gap under pressure", "method": {"name": "r²SCAN, from cells of slightly less and more volume with the shape and atoms relaxed, at 0 K", "program": "dft", "known_error": "In our tests of r²SCAN on nine mostly stiff crystals without moments, the gap's dE/d ln V was on average 1.0 eV from the measured one and its dE/dP 7 meV per GPa, though a soft crystal's error per GPa can be many times that."}, "notes": ["The remaining notes are on the crystal's structure and ground state.", "The gap in r²SCAN is typically 20 to 30% too narrow, by our tests."], "structure": {"cell": {"a": 9.032, "b": 4.628, "c": 11.954}, "sites": [["Rb", "4a", 0.1544, 0.1307, 0], ["H", "4a", 0.1025, 0.8644, 0.2923], ["H", "4a", 0.1027, 0.2493, 0.595], ["H", "4a", 0.214, 0.6801, 0.7909], ["P", "4a", 0.0222, 0.4221, 0.2552], ["O", "4a", 0.0249, 0.4695, 0.6421], ["O", "4a", 0.0988, 0.6645, 0.3273], ["O", "4a", 0.1135, 0.673, 0.8292], ["O", "4a", 0.1287, 0.1684, 0.2474], ["F", "4a", 0.1579, 0.0996, 0.5492]], "relaxed_in": "r²SCAN", "starting_structure": "a measured one from the Crystallography Open Database"}, "values": {"gap_slope_with_pressure_meV_per_GPa": 156, "gap_slope_with_log_volume_eV": -3.96, "least_direct_gap_slope_with_log_volume_eV": -4.17, "hydrostatic_bulk_modulus_GPa": 25.3}, "ground_state": {"method": "r²SCAN", "program": "dft", "energy_above_hull_meV_per_atom": 0, "band_gap_eV": 6.46, "magnetic_order": "none"}, "notes_on_the_results": {"notes": ["With 2% less and more volume (steps of 0.02 in ln V), and the shape and atoms relaxed, the pressure changes by +0.54 and −0.47 GPa, which is a bulk modulus of 25.3 GPa. Each 1% of volume changes a by 0.26%, b by 0.19% and c by 0.55%.", "The r²SCAN gap changes by +79 meV when squeezed and by −79 meV when stretched, so dE/d ln V is −3.96 eV and dE/dP is 156.1 meV per GPa.", "The least direct gap changes by +83 meV when squeezed and by −83 meV when stretched, so its dE/d ln V is −4.17 eV and its dE/dP is 164.6 meV per GPa."]}, "run_times": {"this_property": ["r²SCAN relaxation in a fixed cell, 8 runs (40 atoms, 72 k-points): from 31 s (4 steps) to 64 s (8 steps) on 16 vCPUs (AMD EPYC), summing to 5.7 min.", "r²SCAN single point with band energies, 3 runs (40 atoms, 24 k-points, bands at 24 k-points): 14 to 16 s each on 16 vCPUs (AMD EPYC), summing to 45 s.", "Together these used 1.7 vCPU-hours."]}}